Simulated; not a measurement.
{"formula": "TiOCl", "space_group": "Pmmn", "property": "the elastic constants, and the bulk, shear and Young's moduli", "method": {"name": "small strains, starting from the crystal as relaxed in PBE+D3", "program": "our DFT code", "run_in": "PBE+D3", "as_run": ["Our DFT code strained the relaxed crystal, in PBE+D3."], "by_quantity": ["bulk modulus: PBE+D3, Hill's mean"], "in_general": "The cell is strained slightly along each independent direction, its atoms are relaxed, and the elastic constants are read from the stresses, in the ground state's own method and magnetic order. The moduli are Hill's means for a dense polycrystal at 0 K. They say how a perfect crystal gives at first, and nothing of when it yields or breaks. Our DFT code, VASP or ABINIT gives the forces and stresses, and our own scripts fit the constants to them. Outside our DFT code they also relax the atoms, and they correct VASP's stress for its cutoff."}, "notes": ["Our DFT code strained the relaxed crystal, in PBE+D3."], "caution": "Some of these results are doubtful; see the notes after them.", "values": {"bulk_modulus_in_GPa": 42, "shear_modulus_in_GPa": 32, "Young's_modulus_in_GPa": 77}, "structure": {"origin_choice": 2, "cell": {"a": 3.224, "b": 3.983, "c": 7.473}, "sites": [["Ti", "2a", 0.25, 0.25, 0.0941], ["O", "2b", 0.25, 0.75, 0.0821], ["Cl", "2b", 0.25, 0.75, 0.6673]], "relaxed_in": "PBE+D3", "starting_structure": "a measured one from the Crystallography Open Database"}, "notes_on_the_results": {"notes": ["Elastic constants in GPa (atoms relaxed under strains of about 2%, x along a and y in the plane of a and b): C₁₁ = 150, C₁₂ = 7.2, C₁₃ = 16.4, C₂₂ = 247, C₂₃ = 16.9, C₃₃ = 30.3, C₄₄ = 16.4, C₅₅ = 15.8, C₆₆ = 45.4.", "A polycrystal, by Hill's mean: bulk modulus 42.3 GPa, shear modulus 32.1 GPa, Young's modulus 76.9 GPa, Poisson's ratio 0.20. The crystal is so anisotropic that the mean is only a rough guide, since Reuss's and Voigt's bounds put the bulk modulus between 28.3 and 56.4 GPa and the shear modulus between 22.9 and 41.3 GPa.", "A strain moves atoms by up to 0.07 Å, so a constant may depend on the strain's size."]}, "run_times": {"this_calculation": ["Our DFT code, PBE+D3 relaxation in a fixed cell for the elastic constants, 7 runs (6 atoms, 3,213 k-points): from 14 s (4 steps) to 59 s (6 steps) on 16 vCPUs (AMD EPYC), summing to 4.6 min.", "Our DFT code, PBE+D3 single point for the elastic constants (6 atoms, 3,213 k-points): 25 s on 4 vCPUs (Intel Xeon).", "Together these used 75 vCPU-minutes."]}}